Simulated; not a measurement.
{"formula": "La2Mo2Si2C", "space_group": "C2/m", "property": "relaxed structure and formation energy", "method": {"name": "r²SCAN", "program": "dft", "known_error": "On alloys and other crystals with few anions or none in our tests, it missed measured formation enthalpies by 0.05 eV per atom and volumes by 1.5% on average. Its competing phases and elements may have used any of our builds. Put on one zero, their energies agreed within 0.13 meV per atom in nine of ten, but about one magnetic run in fifty ended in another state."}, "notes": ["A learned potential took the relaxation's first steps, and DFT finished it. No distortion of lower symmetry was looked for, except any that an order of spins or orbitals brings, so the crystal may be unstable against one.", "The hull is built from a list of measured and predicted phases of these elements, in the same method. Most of those were relaxed by a learned potential and then loosely by DFT, which in a few left the potential's cell as it was.", "In our tests the cohesive energies of 22 transition metals missed by 0.4 eV per atom on average, and a compound carries its elements' errors in proportion.", "The states at the Fermi level are averaged over about 0.1 eV.", "Our list of phases has no other structure of this formula, so none was compared."], "values": {"formation_energy_eV_per_atom": -0.557, "energy_above_hull_meV_per_atom": 0, "cohesive_energy_eV_per_atom": 5.71, "band_gap_eV": 0.0, "states_at_fermi_level_per_eV_per_atom": 0.22, "unenhanced_sommerfeld_coefficient_mJ_per_K2_per_mol_of_atoms": 0.51, "density_g_per_cm3": 6.53, "volume_Å3_per_atom": 19.53, "magnetic_order": "none", "dimensions_of_bonding": 3, "is_polar": false, "nearest_neighbours_Å": {"Mo–C": 2.03, "Mo–Si": 2.56, "La–C": 2.75}, "neighbours": {"La": "2 C at 2.75 Å (93° apart), 5 Si (1 at 3.19, 2 at 3.20 and 2 at 3.21 Å), 6 Mo at 3.38 to 3.75 Å and 5 La (2 at 3.77, 1 at 3.78 and 2 at 3.98 Å)", "Mo": "1 C at 2.03 Å, 3 Si at 2.56 Å, 2 Mo at 2.81 Å and 5 La (2 at 3.38, 2 at 3.44 and 1 at 3.52 Å)", "Si": "3 Mo at 2.56 Å, 1 Si at 2.68 Å and 5 La (1 at 3.19, 2 at 3.20 and 2 at 3.21 Å)", "C": "2 Mo at 2.03 Å (180° apart) and 4 La at 2.75 Å [CMo₂La₄ octahedron, angles 87 to 93°]"}, "lowest_mixture_of_other_formulas": [{"formula": "LaSi", "space_group": "Cmcm", "share_of_atoms": 0.405, "formation_energy_eV_per_atom": -0.809, "structure_is_from": "the Materials Project"}, {"formula": "LaMo4C4", "space_group": "I4/m", "share_of_atoms": 0.321, "formation_energy_eV_per_atom": -0.242, "structure_is_from": "our own calculations"}, {"formula": "Mo3Si", "space_group": "Pm-3n", "share_of_atoms": 0.191, "formation_energy_eV_per_atom": -0.329, "structure_is_from": "the Materials Project"}, {"formula": "La4Si3", "space_group": "I-43d", "share_of_atoms": 0.083, "formation_energy_eV_per_atom": -0.762, "structure_is_by_analogy": true}], "energy_above_that_mixture_meV_per_atom": -25}, "structure": {"cell": {"a": 11.389, "b": 3.985, "c": 7.515, "beta": 126.71}, "sites": [["La", "4i", 0.4224, 0, 0.6966], ["Mo", "4i", 0.2035, 0, 0.0765], ["Si", "4i", 0.1378, 0, 0.6854], ["C", "2a", 0, 0, 0]], "relaxed_in": "r²SCAN", "before_relaxation": {"source": "a calculated one from the Open Quantum Materials Database", "space_group": "C2/m", "cell": {"a": 11.401, "b": 3.981, "c": 7.493, "beta": 126.55}, "sites": [["La", "4i", 0.4227, 0, 0.6973], ["Mo", "4i", 0.2039, 0, 0.0776], ["Si", "4i", 0.1363, 0, 0.6823], ["C", "2a", 0, 0, 0]]}}, "notes_on_the_results": {"notes": ["The formation energy is relative to double hcp La, bcc Mo, diamond Si and graphite.", "The relaxed crystal is itself among the listed phases, one from Alexandria.", "No lower state came from starting with parallel spins.", "It has no gap, as the valence and conduction bands overlap, by at least 0.65 eV."]}, "run_times": {"relaxation_and_ground_state": ["The learned potential PET-MAD, first guess at the structure, which DFT may not use (7 atoms): 15 s on 4 vCPUs (AMD EPYC).", "r²SCAN single point, 4 runs (7 atoms): from 9 s (240 k-points, light settings) to 15 s (240 k-points, spin-polarised, light settings) on 4 vCPUs (AMD EPYC), summing to 49 s.", "r²SCAN single point (7 atoms, 720 k-points): 13 s on 16 vCPUs (AMD EPYC).", "r²SCAN relaxation (7 atoms, 288 k-points, 7 steps): 12 s on 16 vCPUs (AMD EPYC).", "r²SCAN single point with band energies, 2 runs (7 atoms, 360 k-points): 8 s (bands at 482 k-points) and 16 s (bands at 1,576 k-points) on 16 vCPUs (AMD EPYC).", "r²SCAN single point with band energies, 2 runs (7 atoms, 360 k-points): 16 s (bands at 40 k-points) and 17 s (bands at 33 k-points) on 4 vCPUs (AMD EPYC).", "Together these used 20 vCPU-minutes."]}}